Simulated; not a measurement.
{"formula": "Li2B4O7", "space_group": "I4_1cd", "property": "the elastic constants, and the bulk, shear and Young's moduli, in a hybrid", "method": {"name": "small strains in a hybrid, starting from the crystal as relaxed in HSEsol", "program": "dft", "run_in": "HSEsol", "as_run": ["The DFT code strained the relaxed crystal in HSEsol. Its stresses are corrected for a coarse k-mesh by runs of r²SCAN."], "by_quantity": ["bulk modulus: HSEsol, Hill's mean"], "in_general": "The crystal is strained slightly along each independent direction, in the hybrid that relaxed it and its own magnetic order. Each cell's atoms are relaxed on a coarse k-mesh, and r²SCAN's change of stress on a fine one corrects for that, except in a magnetic or correlated insulator, or where a strain nearly closes r²SCAN's gap. The moduli are Hill's means at 0 K. The DFT code relaxes the crystal and each strained cell's atoms, and gives the stresses. Our own scripts combine them and fit the constants."}, "notes": ["The DFT code strained the relaxed crystal in HSEsol. Its stresses are corrected for a coarse k-mesh by runs of r²SCAN."], "structure": {"cell": {"a": 9.401, "c": 10.498}, "sites": [["Li", "16b", 0.1607, 0.176, 0], ["B", "16b", 0.0506, 0.1131, 0.7442], ["B", "16b", 0.0835, 0.3316, 0.6118], ["O", "8a", 0, 0, 0.1656], ["O", "16b", 0.0596, 0.3449, 0.0916], ["O", "16b", 0.0706, 0.1771, 0.3152], ["O", "16b", 0.1339, 0.2199, 0.6786]], "relaxed_in": "HSEsol", "starting_structure": "a measured one from the Crystallography Open Database"}, "values": {"bulk_modulus_in_GPa": 40, "shear_modulus_in_GPa": 45, "Young's_modulus_in_GPa": 98}, "notes_on_the_results": {"notes": ["Elastic constants in GPa (atoms relaxed under strains of about 1%, x along a and y in the plane of a and b): C₁₁ = 131, C₁₂ = 0.0, C₁₃ = 23.1, C₃₃ = 40.5, C₄₄ = 57.0, C₆₆ = 59.2.", "A polycrystal, by Hill's mean: bulk modulus 39.6 GPa, shear modulus 45.2 GPa, Young's modulus 98.2 GPa, Poisson's ratio 0.09.", "Held at the hybrid's lattice and not its own, and with its atoms relaxed, r²SCAN gives a bulk modulus of 42.0 GPa and a shear modulus of 46.1 GPa."]}, "run_times": {"this_calculation": ["r²SCAN relaxation in a fixed cell for the elastic constants, 5 runs (52 atoms, 45 k-points): from 23 s (6 steps) to 54 s (5 steps) on 16 vCPUs, summing to 3.0 min.", "HSEsol relaxation in a fixed cell for the elastic constants, 4 runs (52 atoms, 2×2×2 k-mesh): from 3.6 min (4 steps) to 4.9 min (5 steps) on 16 vCPUs (AMD EPYC), summing to 16 min.", "r²SCAN single point for the elastic constants, 4 runs (52 atoms, 2×2×2 k-mesh): 13 to 34 s each on 4 vCPUs, summing to 78 s.", "r²SCAN single point for the elastic constants, 4 runs (52 atoms, 45 k-points): 10 to 51 s each on 16 vCPUs, summing to 2.0 min.", "Together these used 5.8 vCPU-hours."]}}